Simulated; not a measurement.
{"series": "Capture at the levels of V_Si in α-quartz SiO₂", "what_changes": "the charge", "about": "These values are gathered from the members' own records, and the series may have further members that aren't given here. A pair of members is compared in the methods that have both. The methods disagree on it if two put it in opposite orders, each by more than any stated margin, and it's otherwise too close to tell if one is within that margin. Signs are counted likewise. A percentage is null where the mean size is within the margin. Agreement between methods doesn't show that they're right.", "quantities": [{"quantity": "the level above the valence band, in eV", "methods_and_checks": ["DFT, in supercells of 120 to 224 sites, with the screened hybrid HSE06, r²SCAN with 1/ε∞ of exact exchange (DD-r²SCAN), the middle-range hybrid HISS and plain r²SCAN. Each has its own band edges and its own curves, along the line between the two charges' minima. A small v is a vacancy. HSE06's levels passed their lab check, missing 55 measured ones, mostly in Si, Ge and GaN, by 0.13 eV on average (10% of the gap), while HISS's and r²SCAN's failed it. HSE06's differences within a host missed by 0.14 eV, nearly their own mean size, its only three in oxides were about 0.4 eV too shallow, and no gate oxide or silicon nitride was checked."], "members": [{"member": "(+1/0)", "note": "Its own record has further notes.", "HSE06": 2.89, "DD-r²SCAN": 3.81, "HISS": 3.07, "r²SCAN": 2.5}, {"member": "(0/-1)", "note": "Its own record has further notes.", "HSE06": 4.92, "DD-r²SCAN": 5.96, "HISS": 5.24, "r²SCAN": 4.36}], "agreement": {"margin": 0.03, "all methods": {"on_each_member's_sign": {"agree": 2, "disagree": 0}, "on_each_pair's_order": {"disagree": 0}}, "DD-r²SCAN against HSE06": {"on_each_member's_sign": {"agree": 2, "disagree": 0}, "on_each_pair's_order": {"disagree": 0}, "mean_difference": 0.98, "mean_absolute_difference_as_percent_of_the_mean_size": 25.1, "mean_absolute_difference_in_changes_between_members_as_percent_of_their_mean_size": 5.9}, "HISS against HSE06": {"on_each_member's_sign": {"agree": 2, "disagree": 0}, "on_each_pair's_order": {"disagree": 0}, "mean_difference": 0.25, "mean_absolute_difference_as_percent_of_the_mean_size": 6.4, "mean_absolute_difference_in_changes_between_members_as_percent_of_their_mean_size": 6.9}, "r²SCAN against HSE06": {"on_each_member's_sign": {"agree": 2, "disagree": 0}, "on_each_pair's_order": {"disagree": 0}, "mean_difference": -0.475, "mean_absolute_difference_as_percent_of_the_mean_size": 12.2, "mean_absolute_difference_in_changes_between_members_as_percent_of_their_mean_size": 8.4}}}, {"quantity": "the mean of the two charges' relaxation energies, in eV", "methods_and_checks": ["DFT, in supercells of 120 to 224 sites, with the screened hybrid HSE06, r²SCAN with 1/ε∞ of exact exchange (DD-r²SCAN), the middle-range hybrid HISS and plain r²SCAN. Each has its own band edges and its own curves, along the line between the two charges' minima. A small v is a vacancy. These missed their lab check: 20 in HSE06, mostly in GaN, were too large by 0.17 eV on average (53% of their mean), as an offset and not a factor, though changes within a host were good to 28%."], "members": [{"member": "(+1/0)", "note": "Its own record has further notes.", "HSE06": 1.24, "DD-r²SCAN": 1.38, "HISS": 1.34, "r²SCAN": 1.14}, {"member": "(0/-1)", "note": "Its own record has further notes.", "HSE06": 1.3, "DD-r²SCAN": 1.45, "HISS": 1.41, "r²SCAN": 1.21}], "agreement": {"margin": 0.03, "all methods": {"on_each_member's_sign": {"agree": 2, "disagree": 0}, "on_each_pair's_order": {"disagree": 0}}, "DD-r²SCAN against HSE06": {"on_each_member's_sign": {"agree": 2, "disagree": 0}, "on_each_pair's_order": {"disagree": 0}, "mean_difference": 0.145, "mean_absolute_difference_as_percent_of_the_mean_size": 11.4, "mean_absolute_difference_in_changes_between_members_as_percent_of_their_mean_size": 16.7}, "HISS against HSE06": {"on_each_member's_sign": {"agree": 2, "disagree": 0}, "on_each_pair's_order": {"disagree": 0}, "mean_difference": 0.105, "mean_absolute_difference_as_percent_of_the_mean_size": 8.3, "mean_absolute_difference_in_changes_between_members_as_percent_of_their_mean_size": 16.7}, "r²SCAN against HSE06": {"on_each_member's_sign": {"agree": 2, "disagree": 0}, "on_each_pair's_order": {"disagree": 0}, "mean_difference": -0.095, "mean_absolute_difference_as_percent_of_the_mean_size": 7.5, "mean_absolute_difference_in_changes_between_members_as_percent_of_their_mean_size": 16.7}}}, {"quantity": "the classical barrier to capturing an electron, in eV, where the level is in the gap and the curves give one under 2.5", "methods_and_checks": ["DFT, in supercells of 120 to 224 sites, with the screened hybrid HSE06, r²SCAN with 1/ε∞ of exact exchange (DD-r²SCAN), the middle-range hybrid HISS and plain r²SCAN. Each has its own band edges and its own curves, along the line between the two charges' minima. A small v is a vacancy. These missed their lab check: half of 16 in HSE06 were 0.12 to 2.3 eV where the measured activation energy is under 0.09, so a high one doesn't show that the real capture is slow."], "members": [{"member": "(+1/0)", "note": "Its own record has further notes. HSE06's is over 2.5. r²SCAN's rests on an extended curve."}, {"member": "(0/-1)", "note": "Its own record has further notes."}]}, {"quantity": "the classical barrier to capturing a hole, in eV, where the level is in the gap and the curves give one under 2.5", "methods_and_checks": ["DFT, in supercells of 120 to 224 sites, with the screened hybrid HSE06, r²SCAN with 1/ε∞ of exact exchange (DD-r²SCAN), the middle-range hybrid HISS and plain r²SCAN. Each has its own band edges and its own curves, along the line between the two charges' minima. A small v is a vacancy. These missed their lab check: half of 16 in HSE06 were 0.12 to 2.3 eV where the measured activation energy is under 0.09, so a high one doesn't show that the real capture is slow."], "members": [{"member": "(+1/0)", "note": "Its own record has further notes."}, {"member": "(0/-1)", "note": "Its own record has further notes. HSE06's is over 2.5. r²SCAN's rests on an extended curve."}]}]}